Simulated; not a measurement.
{"formula": "K2U2O7", "space_group": "P2_1/c", "property": "Bader charges", "method": {"name": "r²SCAN, with Bader's analysis of the density", "program": "our DFT code", "known_error": "In our tests on over 100 crystals, our DFT code's and VASP's mean charges of an element differed by 0.01 e in the median, and by about 0.3 e at most, in perchlorates, where our DFT code's match a calculation with all the electrons."}, "notes": ["Sites are numbered by element in the order of the structure's list, and are given only where an element's atoms differ by 0.05 e or more.", "A Bader charge is not an oxidation state: in a salt it's usually smaller, and in an alloy it also counts how the atoms share the space.", "Our own script averages the atoms' charges, and gives any maximum of the density on a bond between two like atoms of a non-metal or metalloid to those atoms.", "The values leave out spin–orbit coupling.", "The remaining notes are on the crystal's structure and ground state.", "Where empty 5f levels set the gap, that in r²SCAN can be far narrower than a hybrid functional's, and we haven't tested it against measurement.", "With spin–orbit coupling a gap in r²SCAN is usually too narrow, so it needn't be nearer the real one than the gap without."], "caution": "The crystal's structure or ground state is in some doubt; see the notes after the results.", "values": {"mean_charges_e": {"K": 0.88, "U": 3.0, "O": -1.11}, "charges_of_unlike_sites_e": {"O1": -1.17, "O2": -1.19, "O3": -1.05, "O4": -1.05}, "mean_basin_volumes_Å3": {"K": 19.5, "U": 14.9, "O": 16.4}}, "structure": {"cell": {"a": 7.02, "b": 8.006, "c": 6.972, "beta": 109.76}, "sites": [["K", "4e", 0.4941, 0.1191, 0.2287], ["U", "4e", 0.0064, 0.6228, 0.7776], ["O", "2a", 0, 0, 0], ["O", "4e", 0.0173, 0.6383, 0.1098], ["O", "4e", 0.2748, 0.1376, 0.8155], ["O", "4e", 0.2876, 0.6202, 0.8713]], "relaxed_in": "r²SCAN", "starting_structure": "a measured one from the Crystallography Open Database"}, "ground_state": {"method": "r²SCAN", "program": "our DFT code", "energy_above_hull_meV_per_atom": 0, "magnetic_order": "none"}, "notes_on_the_results": {"notes": ["The remaining notes are on the crystal's structure and ground state.", "Its volume ends 5% larger than in the measured structure from which it began, which is beyond the usual error.", "The crystal's relaxation began in space group P2_1 with 22 atoms in the primitive cell, and ended within 0.03 Å of the higher symmetry of space group P2_1/c."]}, "run_times": {"this_property": ["Our DFT code, r²SCAN single point with Bader charges (22 atoms, 120 k-points): 44 s on 16 vCPUs (AMD EPYC)."]}}